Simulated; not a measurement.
{"material": "amorphous La₀.₇Ga₀.₃O₁.₅ on GaAs", "family": "amorphous insulators on silicon, germanium and other cubic channels", "design": {"channel": "GaAs", "host": "La", "guest": "Ga", "share": 0.3, "nitrogen": 0}, "what": "one cell of amorphous La₀.₇Ga₀.₃O₁.₅", "formula": "Ga12La28O60", "method": "Quenched from the melt with the learned potential PET-MAD, which also gave the vibrations, and relaxed with its cell in r²SCAN (our DFT code). The gap with vibrations is from one snapshot, so its difference from the gap at rest is noisy. A gap is at Γ. It passes over one filled level for every 20 anions, and up to as many empty ones that are spread over fewer than ten atoms. The optical permittivity is from r²SCAN in VASP.", "check_against_measurements": {"summary": "This method failed its check, against internal photoemission from one group on 12 channels and photoemission from seven groups on silicon. Between channels, a change in the insulator's conduction edge over the channel's valence edge was 0.68 eV off (root mean square), where 0.5 was allowed and predicting no change gives 0.70. A change of insulator was 0.69 eV off for electrons, against 0.64, and 0.87 for holes, against 0.92. Without silica, both were about twice as far off as predicting no change. Against internal photoemission, the conduction edges of insulators other than silica lay 0.5 eV too low on silicon, on average, and 0.5 eV too high on germanium. Barriers for holes were 0.7 eV too high on average, and Al₂O₃'s and HfO₂'s on silicon 0.9 to 2.3 eV too high. Nine of the alloy channels weren't compared, SiGe among them. The channel's gap, which the barrier for electrons subtracts, is unchecked, as are the density, the permittivity and the bonds.", "properties": {}}, "caveats": ["By our own rule, a cell is partly crystallised if its cations' strongest Bragg peak is over half a perfect crystal's. Glassy ones have 0.15 to 0.4 of it, and some lie between.", "The hybrid's gaps of these glasses can miss those of real films by about 2 eV either way. Silica's is 9.9 eV against a measured 8.9 (Afanas'ev and Stesmans, 2000)."], "quench_ps": 13.8, "partly_crystallised": false, "density_g_cm3": 5.811, "optical_permittivity_zz": 3.975, "gap_ev": {"r2scan": 3.831, "hse06": 4.826, "dielectric_dependent_pbe0": 5.576, "dielectric_dependent_pbe0_with_vibrations": 5.208}, "cations": {"Ga": {"anions_around": 4.0, "median_bond_angstrom": 1.86}, "La": {"anions_around": 6.571, "median_bond_angstrom": 2.469}}, "largest_force_left_ev_angstrom": 0.025, "structure_from_learned_potential": {"lattice_angstrom": [[11.708, 0.0, 0.0], [0.0, 11.708, 0.0], [0.0, 0.0, 11.708]], "sites_fractional": [["La", 0.1509, 0.6746, 0.8066], ["La", 0.2124, 0.5034, 0.5017], ["O", 0.8993, 0.3507, 0.7105], ["Ga", 0.536, 0.7614, 0.6637], ["Ga", 0.0352, 0.9215, 0.6725], ["O", 0.856, 0.868, 0.3449], ["La", 0.4302, 0.6726, 0.2443], ["Ga", 0.2027, 0.9996, 0.2376], ["O", 0.4259, 0.5102, 0.1126], ["O", 0.9695, 0.7435, 0.8854], ["La", 0.9236, 0.4539, 0.2782], ["O", 0.0584, 0.5445, 0.6758], ["La", 0.0146, 0.2953, 0.5663], ["Ga", 0.698, 0.7638, 0.0966], ["O", 0.8584, 0.7872, 0.1059], ["O", 0.1865, 0.2901, 0.6902], ["O", 0.2244, 0.7192, 0.1678], ["La", 0.9432, 0.6505, 0.5491], ["O", 0.0659, 0.06, 0.6041], ["O", 0.6753, 0.4094, 0.5409], ["La", 0.3018, 0.9594, 0.7896], ["La", 0.6388, 0.1103, 0.943], ["La", 0.8739, 0.5978, 0.9992], ["O", 0.441, 0.1558, 0.4438], ["O", 0.0643, 0.9458, 0.1928], ["O", 0.6399, 0.0098, 0.4171], ["O", 0.711, 0.0142, 0.7717], ["O", 0.0694, 0.3418, 0.1853], ["La", 0.3561, 0.1688, 0.0404], ["O", 0.4659, 0.9925, 0.9028], ["La", 0.4658, 0.5813, 0.9318], ["O", 0.2539, 0.3223, 0.3927], ["Ga", 0.4148, 0.3121, 0.4119], ["O", 0.2412, 0.3349, 0.9608], ["Ga", 0.9575, 0.4787, 0.7804], ["La", 0.9963, 0.9127, 0.9903], ["La", 0.6748, 0.787, 0.4117], ["La", 0.9304, 0.0291, 0.4363], ["O", 0.3185, 0.6161, 0.3934], ["La", 0.6875, 0.2275, 0.4206], ["O", 0.6596, 0.6192, 0.0494], ["O", 0.2396, 0.1531, 0.2153], ["La", 0.6952, 0.3918, 0.7359], ["La", 0.4754, 0.0023, 0.2973], ["Ga", 0.5272, 0.8539, 0.9367], ["La", 0.0278, 0.7572, 0.2588], ["O", 0.2465, 0.9652, 0.3874], ["O", 0.3713, 0.0971, 0.6625], ["O", 0.5889, 0.2188, 0.6899], ["O", 0.4332, 0.7682, 0.0302], ["O", 0.2733, 0.6006, 0.9307], ["O", 0.8068, 0.6111, 0.4151], ["O", 0.1686, 0.8393, 0.6775], ["O", 0.0687, 0.1797, 0.4], ["O", 0.2616, 0.1308, 0.8728], ["O", 0.7683, 0.2554, 0.89], ["O", 0.677, 0.8741, 0.98], ["La", 0.7846, 0.8312, 0.7771], ["Ga", 0.6849, 0.5071, 0.422], ["O", 0.4602, 0.8238, 0.3853], ["O", 0.5217, 0.3263, 0.3042], ["La", 0.4073, 0.2763, 0.7509], ["O", 0.8431, 0.1708, 0.5512], ["O", 0.094, 0.7021, 0.4436], ["O", 0.4942, 0.2531, 0.9351], ["O", 0.4248, 0.8698, 0.643], ["La", 0.7626, 0.9934, 0.1943], ["La", 0.566, 0.0334, 0.6152], ["O", 0.9155, 0.8433, 0.6068], ["O", 0.0184, 0.4519, 0.453], ["O", 0.5526, 0.7452, 0.82], ["O", 0.5928, 0.579, 0.3165], ["O", 0.5, 0.4681, 0.7608], ["O", 0.3113, 0.6141, 0.646], ["O", 0.9544, 0.963, 0.8037], ["O", 0.401, 0.3978, 0.5484], ["O", 0.6659, 0.8383, 0.6147], ["O", 0.7437, 0.3913, 0.3206], ["Ga", 0.448, 0.5311, 0.623], ["La", 0.2481, 0.1238, 0.5125], ["O", 0.5506, 0.6364, 0.5713], ["O", 0.1942, 0.8543, 0.9387], ["O", 0.8258, 0.1407, 0.3035], ["O", 0.8204, 0.5616, 0.7902], ["La", 0.2954, 0.7863, 0.4985], ["O", 0.322, 0.955, 0.1413], ["La", 0.8699, 0.1396, 0.7566], ["Ga", 0.2833, 0.8194, 0.0631], ["La", 0.1883, 0.4956, 0.071], ["Ga", 0.162, 0.2552, 0.8463], ["O", 0.8193, 0.4218, 0.0979], ["O", 0.0308, 0.4871, 0.92], ["O", 0.8498, 0.0668, 0.03], ["O", 0.0194, 0.2071, 0.8805], ["Ga", 0.1485, 0.257, 0.2884], ["O", 0.5823, 0.0842, 0.1433], ["O", 0.6244, 0.8273, 0.2187], ["La", 0.9149, 0.2578, 0.0358], ["La", 0.6148, 0.4336, 0.1667], ["O", 0.009, 0.5875, 0.1581]]}, "structure_after_r2scan": {"lattice_angstrom": [[11.552, 0.096, 0.06], [0.096, 11.973, -0.125], [0.06, -0.125, 11.75]], "sites_fractional": [["La", 0.1535, 0.6665, 0.8056], ["La", 0.219, 0.5123, 0.4897], ["O", 0.9059, 0.3454, 0.7216], ["Ga", 0.5323, 0.7579, 0.66], ["Ga", 0.0319, 0.9113, 0.6705], ["O", 0.859, 0.8788, 0.3461], ["La", 0.4353, 0.681, 0.2414], ["Ga", 0.2004, 0.0021, 0.2366], ["O", 0.4318, 0.5112, 0.1126], ["O", 0.96, 0.7437, 0.8786], ["La", 0.9283, 0.4619, 0.2732], ["O", 0.0541, 0.5356, 0.6734], ["La", 0.0138, 0.3144, 0.5635], ["Ga", 0.6984, 0.7707, 0.0957], ["O", 0.86, 0.7903, 0.106], ["O", 0.1818, 0.269, 0.6901], ["O", 0.2286, 0.7372, 0.1788], ["La", 0.9476, 0.6516, 0.5485], ["O", 0.0684, 0.041, 0.5981], ["O", 0.6931, 0.423, 0.5495], ["La", 0.2952, 0.9516, 0.7867], ["La", 0.6396, 0.0988, 0.943], ["La", 0.8745, 0.6006, 0.0009], ["O", 0.4293, 0.1571, 0.4426], ["O", 0.0607, 0.9513, 0.1913], ["O", 0.6394, 0.0145, 0.4188], ["O", 0.7122, 0.0157, 0.766], ["O", 0.0701, 0.3387, 0.183], ["La", 0.3539, 0.1488, 0.0333], ["O", 0.4571, 0.9835, 0.9049], ["La", 0.4757, 0.5828, 0.9353], ["O", 0.2551, 0.3349, 0.3828], ["Ga", 0.4124, 0.31, 0.4136], ["O", 0.2484, 0.3255, 0.9445], ["Ga", 0.9584, 0.4761, 0.7847], ["La", 0.9937, 0.909, 0.9879], ["La", 0.6813, 0.7961, 0.4109], ["La", 0.9378, 0.0403, 0.4314], ["O", 0.3236, 0.6261, 0.39], ["La", 0.6904, 0.2405, 0.4323], ["O", 0.6607, 0.6275, 0.0543], ["O", 0.2412, 0.1513, 0.2143], ["La", 0.6971, 0.385, 0.7399], ["La", 0.4718, 0.006, 0.299], ["Ga", 0.5237, 0.8495, 0.9348], ["La", 0.0318, 0.7624, 0.2564], ["O", 0.2406, 0.9691, 0.3857], ["O", 0.3714, 0.0936, 0.6691], ["O", 0.5917, 0.2231, 0.6624], ["O", 0.4344, 0.7665, 0.032], ["O", 0.2795, 0.5959, 0.9304], ["O", 0.8073, 0.6224, 0.4179], ["O", 0.1645, 0.8267, 0.6791], ["O", 0.0744, 0.1894, 0.4036], ["O", 0.2342, 0.1072, 0.8851], ["O", 0.7626, 0.2454, 0.8912], ["O", 0.6757, 0.8715, 0.9753], ["La", 0.7815, 0.8342, 0.7756], ["Ga", 0.6877, 0.518, 0.4309], ["O", 0.4598, 0.8305, 0.3845], ["O", 0.5304, 0.3265, 0.3161], ["La", 0.4064, 0.2767, 0.7475], ["O", 0.8547, 0.1815, 0.5526], ["O", 0.0948, 0.7058, 0.4392], ["O", 0.4893, 0.231, 0.9205], ["O", 0.4192, 0.8644, 0.6405], ["La", 0.7613, 0.9982, 0.2005], ["La", 0.5644, 0.0324, 0.6125], ["O", 0.9091, 0.8362, 0.6103], ["O", 0.0203, 0.4626, 0.4474], ["O", 0.55, 0.7438, 0.8165], ["O", 0.595, 0.5835, 0.3216], ["O", 0.4995, 0.4643, 0.764], ["O", 0.3089, 0.6104, 0.646], ["O", 0.9583, 0.9638, 0.8032], ["O", 0.3996, 0.3987, 0.5494], ["O", 0.6608, 0.8359, 0.6124], ["O", 0.7505, 0.4006, 0.3305], ["Ga", 0.4482, 0.5283, 0.6283], ["La", 0.2427, 0.1244, 0.521], ["O", 0.5524, 0.6289, 0.5754], ["O", 0.1944, 0.8432, 0.938], ["O", 0.8251, 0.1474, 0.3044], ["O", 0.8146, 0.5458, 0.8074], ["La", 0.2909, 0.7927, 0.4927], ["O", 0.3217, 0.9576, 0.1377], ["La", 0.8765, 0.1391, 0.755], ["Ga", 0.2835, 0.822, 0.064], ["La", 0.1926, 0.4819, 0.0574], ["Ga", 0.1579, 0.2404, 0.8464], ["O", 0.8171, 0.4247, 0.0988], ["O", 0.0416, 0.4981, 0.9165], ["O", 0.8452, 0.0623, 0.0326], ["O", 0.0118, 0.2123, 0.8903], ["Ga", 0.1521, 0.2593, 0.2869], ["O", 0.5753, 0.0819, 0.1416], ["O", 0.6245, 0.8348, 0.2189], ["La", 0.9029, 0.2516, 0.0441], ["La", 0.6158, 0.4379, 0.1793], ["O", 0.0156, 0.5907, 0.1552]]}, "run_times": ["r²SCAN and HSE06 on the channel's crystal in our DFT code (8 atoms): 46 s on 16 vCPUs (Intel Xeon).", "melt, quench and vibrations of the glass with PET-MAD, 6 runs (100 atoms): 1,603 to 2,159 s each on 4 vCPUs (AMD EPYC).", "r²SCAN relaxation of the glass in our DFT code, 6 runs (100 atoms): 119 to 457 s each on 16 vCPUs (AMD EPYC, Intel Xeon).", "levels of the glass in our DFT code, once with HSE06 and twice with dielectric-dependent PBE0, 6 runs (100 atoms): 349 to 1,596 s each on 16 vCPUs (AMD EPYC, Intel Xeon).", "melt and quench of the insulator on the channel with PET-MAD, 10 runs (225 atoms): 536 to 1,262 s each on 16 vCPUs (AMD EPYC, Intel Xeon).", "r²SCAN relaxation of the stack in our DFT code, 10 runs (225 atoms): 290 to 1,063 s each on 16 vCPUs (AMD EPYC, Intel Xeon)."]}